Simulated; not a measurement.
{"formula": "ScTiCo", "space_group": "P-62m", "property": "optical response and colour of a metal", "method": {"name": "r²SCAN", "program": "dft", "known_error": "In our tests on 21 metals, its reflectance near 633 nm missed the measured one by 4 percentage points in the median, but by 19 to 28 in copper, TiN and AuAl₂, and in an earlier test by 38 in VN."}, "notes": ["The spectrum is that of independent particles, without local fields or spin–orbit coupling. The free electrons' damping isn't calculated, but taken as 0.1 eV. The transitions between bands are smeared by 0.1 eV, and their lifetimes, which would smooth peaks and dips, are left out.", "A reflectance is a flat surface's at normal incidence, and the colour is that of its mirror reflection in daylight. They and ε are means over polarisations. The film is free-standing and has that mean ε, and the sunlight is AM1.5G. The sphere is far smaller than the wavelength, and a value for a range is a mean over photon energy. The dip is the lowest clear local minimum from 390 to 750 nm, and its place is only rough.", "The lowest plasmon is taken as the first energy at which ε₁ rises through zero with an ε₂ under 2, or under 5 if that zero is sharp. The strongest peak of energy loss can lie far higher. Over 8 eV ε₁ often grazes zero, so the plasmon can be many eV wide, and another zero could have counted. Its energy hasn't been tested against measurement.", "The remaining notes are on the crystal's structure and ground state.", "r²SCAN puts the magnetic metals Cr, Fe and Co too low in energy beside many of their compounds, so one that has been made can seem unstable, most of all where that element is among its competing phases."], "values": {"unscreened_plasma_energy_of_free_electrons_eV": 2.87, "least_unscreened_plasma_energy_over_polarisations_eV": 2.26, "polarisation_of_plasmon_and_onset": "along c", "lowest_plasmon_eV": 13.6, "interband_onset_eV": null, "reflectance_percent": {"450 nm": 58, "550 nm": 51, "633 nm": 49, "650 nm": 49}, "permittivity_at_633_nm": {"ε1": 7.5, "ε2": 19}, "dip_in_reflectance": {"wavelength_nm": 600, "reflectance_percent": 49}, "interband_ε2": {"0.5 eV": 36, "0.75 eV": 23, "1 eV": 23, "1.25 eV": 29, "1.5 eV": 28, "2 eV": 19, "3 eV": 22, "5 eV": 7.3}, "colour_CIELAB": {"L*": 77, "a*": 1, "b*": -6, "C*": 6}, "sunlight_absorbed_by_an_opaque_piece_percent": 46, "daylight_through_a_10_nm_film_percent": 20, "width_of_hyperbolic_range_eV": 0.0, "absorption_of_a_small_sphere_in_water_um2_per_um3": {"400 to 700 nm": 9.7, "700 to 1350 nm": 4.8}, "mean_interband_ε2_from_800_to_2500_nm": 26}, "structure": {"cell": {"a": 6.253, "c": 4.353}, "sites": [["Sc", "3f", 0.4136, 0, 0], ["Ti", "3g", 0.7382, 0, 0.5], ["Co", "1a", 0, 0, 0], ["Co", "2d", "1/3", "2/3", 0.5]], "relaxed_in": "r²SCAN", "starting_structure": "a calculated one from the Alexandria database"}, "ground_state": {"method": "r²SCAN", "program": "dft", "energy_above_hull_meV_per_atom": 107, "magnetic_order": "none"}, "notes_on_the_results": {"notes": ["The free electrons' plasma energy is 2.87 eV (2.3 across c and 3.8 along c). The plasmon is given for light polarised along c, where the crystal conducts best. That polarisation's ε₁ first rises through zero at 0.94 eV, but with an ε₂ of 14 that is too damped to count as a plasmon. The lowest zero that is sharp, or has little loss, is the plasmon at 13.60 eV.", "Up to 8 eV, the mean ε₂ of the transitions between bands has local peaks of 30 at 1.4 eV and 28 at 2.7 eV. For light polarised along c, the ε₂ of the transitions between bands is already over 1 at 0.3 eV, the lowest energy that is looked at, so no onset is given. A clear window, in which it stays under 1 just above the plasmon, is looked for only where the plasmon lies under 5 eV.", "At 633 nm, depending on the polarisation, it reflects 51% across c and 45% along c, a contrast of 7 points by the unrounded values.", "The absorption of a small sphere of it in water has no strong, clear peak between 0.5 and 5 eV, but rises to 68 μm² per μm³ by 5 eV. The sphere's plasmon needs ε₁ near −3.5 and a small ε₂.", "From 0.64 eV to 0.93 eV, ε₁ is negative for one polarisation and positive for another, and that is the widest of several such stretches. But to count as hyperbolic it has to be larger in size than ε₂ in both, and no such range is 0.05 eV wide. Within that stretch it comes nearest at 0.81 eV, where ε is 14 + 31i across c and −6.8 + 14i along c.", "The remaining notes are on the crystal's structure and ground state.", "Another structure of this formula, one from our own calculations in space group Pnma, lies 46 meV per atom below the crystal."]}, "run_times": {"this_property": ["r²SCAN single point with independent-particle optics (9 atoms, 490 k-points, 152 bands, k·p interpolation between the k-points): 2.0 min on 4 vCPUs (AMD EPYC)."]}}